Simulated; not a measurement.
{"formula": "Sr3MgPdO6", "space_group": "R-3c", "property": "band gap under pressure", "method": {"name": "r²SCAN, from cells of slightly less and more volume with the shape and atoms relaxed, at 0 K", "program": "dft", "known_error": "In our tests of r²SCAN on nine mostly stiff crystals without moments, the gap's dE/d ln V was on average 1.0 eV from the measured one and its dE/dP 7 meV per GPa, though a soft crystal's error per GPa can be many times that."}, "notes": ["The remaining notes are on the crystal's structure and ground state.", "In our tests on compounds of Rh, Ir, Pd, Pt or Au with oxygen or a halogen, the gap in r²SCAN was typically 30 to 50% narrower than HSE06's, which may itself be too wide."], "structure": {"cell": {"a": 9.635, "c": 11.014}, "sites": [["Sr", "18e", 0.3667, 0, 0.25], ["Mg", "6a", 0, 0, 0.25], ["Pd", "6b", 0, 0, 0], ["O", "36f", 0.0218, 0.1726, 0.3851]], "relaxed_in": "r²SCAN", "starting_structure": "a guess, made by putting other elements into another crystal's structure, and relaxing or resizing it with learned potentials"}, "values": {"gap_slope_with_pressure_meV_per_GPa": 16.0, "gap_slope_with_log_volume_eV": -1.89, "least_direct_gap_slope_with_log_volume_eV": -1.61, "hydrostatic_bulk_modulus_GPa": 118}, "ground_state": {"method": "r²SCAN", "program": "dft", "energy_above_hull_meV_per_atom": 0, "band_gap_eV": 2.64, "magnetic_order": "none"}, "notes_on_the_results": {"notes": ["With 2% less and more volume (steps of 0.02 in ln V), and the shape and atoms relaxed, the pressure changes by +2.46 and −2.26 GPa, which is a bulk modulus of 118 GPa. Each 1% of volume changes a by 0.35% and c by 0.30%.", "The r²SCAN gap changes by +37 meV when squeezed and by −38 meV when stretched, so dE/d ln V is −1.89 eV and dE/dP is 16.0 meV per GPa.", "The least direct gap changes by +32 meV when squeezed and by −33 meV when stretched, so its dE/d ln V is −1.61 eV and its dE/dP is 13.6 meV per GPa."]}, "run_times": {"this_property": ["r²SCAN relaxation in a fixed cell, 5 runs (22 atoms, 128 k-points): from 10 s (1 step) to 15 s (4 steps) on 16 vCPUs (AMD EPYC), summing to 64 s.", "r²SCAN single point with band energies, 3 runs (22 atoms, bands at 24 k-points): from 20 s to 22 s (both of those: 32 k-points) on 4 vCPUs (AMD EPYC), summing to 64 s.", "Together these used 21 vCPU-minutes."]}}